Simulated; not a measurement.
{"formula": "GaTaO4", "space_group": "P2/c", "property": "point defect", "of": {"defect": "V on Ta's site"}, "method": {"name": "r²SCAN supercell at one k-point, searched from several starting structures in PBEsol, relaxed in VASP, given its energies by single points in our DFT code, corrected for its size, and set against HSE06's band edges, with VASP's changes of energy in a larger supercell of 192 atoms", "program": "VASP 6.6.1 for the supercells' structures, with our DFT code for their energies, our DFT code for the band edges and the permittivity, and pydefect 0.10.1 for the correction", "known_error": "Twenty-nine levels of Ti to Cu, nearly all in tetrahedral semiconductors, were 0.2 eV from measured ones on average, but both in gaps of over 3.5 eV were 0.8 too high, and localised holes were up to 0.8 eV too deep; formation energies were 0.5 eV off for Schottky and Frenkel pairs, nearly all in halides, and a like calculation of neutral oxygen vacancies was 0.8 eV off; those tests had no larger supercell. All those tests but the oxygen vacancies' had VASP's energies for the supercells, and not our DFT code's. The cells weren't relaxed again in our DFT code, which would usually change the energies only slightly. A capture's relaxation and emission peak are more sensitive to that."}, "notes": ["Charges from +4 to −4 were calculated, in a supercell of 96 atoms whose images lie 10.7 Å apart. There, at one mean-value k-point, away from Γ, VASP relaxed 73 defect structures with PBEsol, and then, with r²SCAN, the best at each charge that the defect held. A relaxation stops, often at its first step in the second functional, once it is predicted to gain under 4 meV more in the first or 8 meV in the second, and that gain is counted. One that runs out of steps may have up to 50 meV left. The size correction (after Kumagai and Oba) uses a static permittivity of 19 to 26 by axis.", "The remaining notes are on the crystal's structure and ground state.", "In a wide-gap oxide of Ti, V, Nb, Ta, Mo or W, the gap in r²SCAN is typically 0 to 15% below the measured edge of absorption, by our tests."], "caution": "Some of these results are doubtful; see the notes after them.", "structure": {"cell": {"a": 4.595, "b": 5.574, "c": 4.966, "beta": 90.53}, "sites": [["Ga", "2e", 0, 0.1617, 0.25], ["Ta", "2f", 0.5, 0.6797, 0.25], ["O", "4g", 0.229, 0.1139, 0.9206], ["O", "4g", 0.2718, 0.386, 0.4194]], "relaxed_in": "r²SCAN", "starting_structure": "a calculated one from the Materials Cloud three-dimensional crystals database, as copied in the data set Massive Atomic Diversity"}, "values": {"host_band_gap_eV": 5.14, "stable_charges": [4, 3, 2, 1, 0, -1, -2, -3], "further_charges_may_be_stable": true, "transition_levels": [{"charges": "+4/+3", "above_valence_band_eV": 0.46, "below_conduction_band_eV": 4.68}, {"charges": "+3/+2", "above_valence_band_eV": 0.67, "below_conduction_band_eV": 4.47}, {"charges": "+2/+1", "above_valence_band_eV": null, "below_conduction_band_eV": null}, {"charges": "+1/0", "above_valence_band_eV": 0.93, "below_conduction_band_eV": 4.21, "kind": "hole localised at the defect"}, {"charges": "0/-1", "above_valence_band_eV": 3.2, "below_conduction_band_eV": 1.95}, {"charges": "-1/-2", "above_valence_band_eV": 3.87, "below_conduction_band_eV": 1.27}, {"charges": "-2/-3", "above_valence_band_eV": 5.07, "below_conduction_band_eV": 0.07}], "formation_energy_with_fermi_level_at_valence_band_top_eV": {"+4": -2.22, "+3": -1.76, "+2": -1.09, "+1": -0.36, "0": 0.58, "-1": 3.77, "-2": 7.64, "-3": 12.72}, "formation_energy_with_fermi_level_in_mid_gap_eV": 0.58, "growth_for_these_energies": {"favours_the_defect": "most", "chemical_potentials_from_elements_at_0_K_eV": {"V": -6.18, "Ta": -8.16}, "in_equilibrium_with": ["solid Ga₂O₃ from the Materials Project", "solid TaVO₅ from the Materials Project"]}, "unpaired_electrons": {"+4": 0, "+3": 1, "+2": 0, "+1": 1, "0": 0, "-1": 1, "-2": 2, "-3": 3}, "capture_of_a_carrier": {"charge_before": -1, "captures": "hole", "zero_phonon_line_eV": 3.2, "relaxation_energy_eV": null, "mean_phonon_energy_meV": null, "huang_rhys_factor": null, "classical_barrier_to_nonradiative_capture_eV": null, "emission_peak_if_radiative_eV": null, "emission_width_at_300_K_eV": null}}, "ground_state": {"method": "r²SCAN", "program": "our DFT code", "energy_above_hull_meV_per_atom": 0, "magnetic_order": "none"}, "notes_on_the_results": {"notes": ["Aligned by the mean electrostatic potential, HSE06's valence-band top lies 0.75 eV below r²SCAN's, and its conduction-band bottom 0.32 eV above r²SCAN's, whose gap is 4.07 eV with the supercell's settings. These values leave out spin–orbit coupling, which hardly changes the ground state's gap. Unless it is said below, a deep level stays put while those edges move, so its depth changes by that edge's shift.", "The formation energies and levels are from single points in our DFT code with r²SCAN, at the same k-point, on the structures that VASP relaxed: the perfect cell's and the defect's at charges of +4, +3, +2, +1, 0, −1, −2, −3 and −4, and also as the trapped hole distorts it. The elements' energies are our DFT code's too, as the chemical potentials are. The structures, the spins, the orbitals that decide which states count, the changes in the larger supercell and the relaxation that follows a capture are VASP's. So are r²SCAN's own gap and band edges above, and the energy by which the perfect crystal traps a carrier, which therefore compares only roughly with the energies here.", "With r²SCAN, VASP also relaxed the states that are stable or nearly so in a larger supercell, of 192 atoms whose images lie 13.5 Å apart, and corrected them likewise. That changed their energies by +0.03 eV at +4, 0.00 eV at +3, −0.02 eV at +2, −0.01 eV at +1 with the hole trapped, −0.01 eV at 0, 0.00 eV at −1, +0.04 eV at −2 and +0.01 eV at −3. The results include those changes, while the structures, the relaxation that follows a capture and any other state's energy are the first cell's. Counting from the valence-band top, the first cell alone gave (+4/+3) at 0.49 eV; (+3/+2) at 0.69 eV; (+2/+1) unsettled at 0.72 eV; (+1/0) at 0.93 eV; (0/−1) at 3.18 eV; (−1/−2) at 3.84 eV; (−2/−3) at 5.10 eV.", "The level (+2/+1) isn't settled, since if the localised hole comes out too deep, it comes out too near the valence band. The crossing (+2/0) doesn't depend on that, and lies 0.83 eV above the valence-band top. At the level (+1/0) the hole is localised on a single O (one with 1 Ga, 1 Ta and 1 V neighbours). Its energy is taken from the orbital that it empties, in the distorted cell with that orbital filled, since r²SCAN would spread it out, and moves with the valence-band top from r²SCAN to HSE06.", "At a charge of 0, it has 6 O at 1.76 to 2.11 Å, where Ta had 6 O at 1.90 to 2.12 Å. At a charge of −1, with one unpaired electron and 90% of the atoms' spin on one V, it has 6 O at 1.79 to 2.11 Å, where Ta had 6 O at 1.90 to 2.12 Å. At a charge of +2, it has 6 O at 1.70 to 2.20 Å, where Ta had 6 O at 1.90 to 2.12 Å, and lies 0.4 Å off the site, and one O atom has moved 1.1 Å off its site, and two O have formed a bond of 1.48 Å. At a charge of −2, with two unpaired electrons and 92% of the atoms' spin on one V, it has 6 O at 1.93 to 2.11 Å, where Ta had 6 O at 1.90 to 2.12 Å. At a charge of −3, with three unpaired electrons and 85% of the atoms' spin on one V, it has 6 O at 2.05 to 2.12 Å, where Ta had 6 O at 1.90 to 2.12 Å. At a charge of +1 the defect has the localised hole. 75% of its orbital is on one O. The O's bond to V, of 1.88 Å, lengthens by 0.25 Å, its bond to Ga, of 1.98 Å, lengthens by 0.01 Å, and its bond to Ta, of 2.12 Å, lengthens by 0.10 Å.", "At a charge of −1 the defect can capture a hole from the valence-band top, which frees 3.20 eV. The energy that the atoms then give to phonons is too sensitive to the small forces that were left on the initial structure, so it isn't given, and nor is what follows from it. Any error in HSE06's gap passes into these energies. Transitions within V's own d or f shells weren't calculated. The hole is taken from its band's edge, though by this method it first traps itself in this crystal, by 0.68 eV, which would lower the zero-phonon line by as much.", "Where V has a partly filled d or f shell, its levels are less sure, since r²SCAN misplaces such a shell. At a charge of −4 a state with four unpaired electrons lay lowest in PBEsol, but had some of its charge in a band. So the one that was kept, with no unpaired electrons, may be an excited state, and that charge more stable than it seems. That near the conduction-band bottom, and at so high a charge, (−2/−3) may not lie in the gap at all, given the error of the correction for the cell's size.", "By this method a hole also traps itself in the perfect crystal, by 0.68 eV, so no more than the rest of its depth binds it to the defect.", "These numbers aren't settled, and are only for information. Counted from the valence-band top, the runs put the level (+2/+1) at 0.73 eV.", "With the Fermi level at the valence-band top, the formation energy is 19.26 eV at a charge of −4. By these runs that charge is never stable, and in a larger cell the defect may not keep it.", "O₂ is taken as no richer than at 1000 K and 1 bar, and all else is at 0 K. With the Fermi level less than 0.59 eV above the valence-band top, or less than 1.37 eV below the conduction-band bottom, its energy is below zero, so it would form until it had pushed the Fermi level back.", "The level (+4/+3) lies inside r²SCAN's own valence band, and would leave the gap if it moved with that edge to HSE06's. The level (+3/+2) lies inside r²SCAN's own valence band, and would leave the gap if it moved with that edge to HSE06's. The level (−2/−3) lies inside r²SCAN's own conduction band, and would leave the gap if it moved with that edge to HSE06's. By this method, the last hole at a charge of +4 and +3 is bound hardly more deeply, if at all, than one that traps itself in the perfect crystal, which gains 0.68 eV with its self-interaction avoided. So it may belong or pass to the host, and those charges may not be stable. By this method, the last electron at a charge of −3 is bound hardly more deeply, if at all, than one that traps itself in the perfect crystal, which gains 0.27 eV with its self-interaction avoided. So it may belong or pass to the host, and that charge may not be stable. The charges +3, +2 and +1 are stable by 0.10 eV at most, which is within this method's error, so they may not all be stable. Its structure at a charge of +4 and +3 isn't described here, and may differ by bonds that are broken or made. An electron that might trap itself beside it wasn't sought. This V has no valence electron left to give once the defect's charge is 0, so at +2 the further holes are on the host's atoms. Only the nearest neighbours are listed, so longer bonds may be left out. In such a compound of Ta, HSE06's gap may be too wide as well as too narrow, and the levels' depths err with it. The edges' error also passes into the formation energies of charged states, and of those with a shallow or localised carrier."]}, "run_times": {"this_property": ["Our DFT code, r²SCAN single point (12 atoms, 72 k-points): 7 s on 4 vCPUs (Intel Xeon 6975P-C).", "Our DFT code, HSE06 single point with band energies (12 atoms, 48 k-points, bands at 11 k-points): 92 s on 16 vCPUs (AMD EPYC).", "Our DFT code, r²SCAN single point with band energies (12 atoms, 160 k-points, bands at 4 k-points): 10 s on 4 vCPUs (AMD EPYC).", "Our DFT code, r²SCAN DFPT Γ-point phonons, permittivity and Born charges with their ground state (12 atoms, 72 k-points, further k-points of its own for the field's response): 22 s on 16 vCPUs (AMD EPYC).", "pydefect, finite-size charge corrections, 92 runs: 2 to 4 s each on 4 vCPUs, summing to 3.7 min.", "Our DFT code, r²SCAN single point, 11 runs (96 atoms, 1 k-point): from 39 s (charged cell) to 1.9 min (spin-polarised, charged cell) on 4 vCPUs (Intel Xeon), summing to 13 min.", "Our DFT code, r²SCAN single point with band energies (12 atoms, 160 k-points, bands at 18 k-points): 16 s on 4 vCPUs (Intel Xeon).", "Its runs, timed or not, include those on the perfect crystal, and any on an element, but not those behind its hull of competing phases."]}}